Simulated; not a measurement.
{"series": "Ions by the loss of X from As(NEtMe)X2, in the gas", "what_changes": "the ligand X", "about": "These values are gathered from the members' own records, and the series may have further members that aren't given here. A pair of members is compared in the methods that have both. The methods disagree on it if two put it in opposite orders, each by more than any stated margin, and it's otherwise too close to tell if one is within that margin. Signs are counted likewise. A percentage is null where the mean size is within the margin. Agreement between methods doesn't show that they're right.", "quantities": [{"quantity": "the threshold at 0 K of dissociative attachment, with the electron on what is lost, in eV", "methods_and_checks": ["A threshold is the least energy that an electron has to bring for the parts at rest, with no barrier or resonance calculated, and a negative one means that the step gives out energy. Single points in PySCF, in a triple-zeta basis with diffuse functions (quadruple zeta for CCSD(T)), on ωB97X-D3(BJ) structures, with a shared spin–orbit shift and, unless the value is vertical, zero-point energy. A member may never have been made. Each ion has the lowest form that any start reached. Other isomers weren't searched for, and may lie lower. Thresholds of attachment aren't checked against measurements."], "members": [{"member": "e⁻ + AsH2(NEtMe) → AsH(NEtMe) + H⁻ (X = H)", "ωB97M-V": 2.05, "PBE0-D3(BJ)": 2.13, "r²SCAN-D4": 2.03, "B2GP-PLYP-D3(BJ)": 2.22, "CCSD(T)": 2.12}, {"member": "e⁻ + AsMe2(NEtMe) → AsMe(NEtMe) + CH3⁻ (X = Me)", "ωB97M-V": 2.56, "PBE0-D3(BJ)": 2.6, "r²SCAN-D4": 2.47, "B2GP-PLYP-D3(BJ)": 2.57, "CCSD(T)": 2.56}, {"member": "e⁻ + AsCl2(NEtMe) → AsCl(NEtMe) + Cl⁻ (X = Cl)", "ωB97M-V": -0.25, "PBE0-D3(BJ)": -0.19, "r²SCAN-D4": -0.24, "B2GP-PLYP-D3(BJ)": -0.21, "CCSD(T)": -0.2}], "agreement": {"margin": 0.05, "all methods": {"on_each_member's_sign": {"agree": 3, "disagree": 0}, "on_each_pair's_order": {"agree": 3, "disagree": 0}}, "PBE0-D3(BJ) against ωB97M-V": {"on_each_member's_sign": {"agree": 3, "disagree": 0}, "on_each_pair's_order": {"agree": 3, "disagree": 0}, "mean_difference": 0.06, "mean_absolute_difference_as_percent_of_the_mean_size": 3.7, "mean_absolute_difference_in_changes_between_members_as_percent_of_their_mean_size": 1.4}, "r²SCAN-D4 against ωB97M-V": {"on_each_member's_sign": {"agree": 3, "disagree": 0}, "on_each_pair's_order": {"agree": 3, "disagree": 0}, "mean_difference": -0.0333, "mean_absolute_difference_as_percent_of_the_mean_size": 2.5, "mean_absolute_difference_in_changes_between_members_as_percent_of_their_mean_size": 3.6}, "B2GP-PLYP-D3(BJ) against ωB97M-V": {"on_each_member's_sign": {"agree": 3, "disagree": 0}, "on_each_pair's_order": {"agree": 3, "disagree": 0}, "mean_difference": 0.0733, "mean_absolute_difference_as_percent_of_the_mean_size": 4.5, "mean_absolute_difference_in_changes_between_members_as_percent_of_their_mean_size": 5.7}, "CCSD(T) against ωB97M-V": {"on_each_member's_sign": {"agree": 3, "disagree": 0}, "on_each_pair's_order": {"agree": 3, "disagree": 0}, "mean_difference": 0.04, "mean_absolute_difference_as_percent_of_the_mean_size": 2.5, "mean_absolute_difference_in_changes_between_members_as_percent_of_their_mean_size": 2.5}}}, {"quantity": "the threshold at 0 K of dissociative ionisation, in eV", "methods_and_checks": ["A threshold is the least energy that an electron has to bring for the parts at rest, with no barrier or resonance calculated, and a negative one means that the step gives out energy. Single points in PySCF, in a triple-zeta basis with diffuse functions (quadruple zeta for CCSD(T)), on ωB97X-D3(BJ) structures, with a shared spin–orbit shift and, unless the value is vertical, zero-point energy. A member may never have been made. Each ion has the lowest form that any start reached. Other isomers weren't searched for, and may lie lower. The check that follows covers only the members that are marked as within it. On 16 measured thresholds of dissociative ionisation (of halomethanes, three hydrides and three carbonyls), ωB97M-V is off by a mean of 0.25 eV (2.1%), which passes the limit of 3% that was set beforehand, as do its trends."], "members": [{"member": "e⁻ + AsH2(NEtMe) → AsH(NEtMe)⁺ + H + 2 e⁻ (X = H)", "ωB97M-V": 9.48, "PBE0-D3(BJ)": 9.41, "r²SCAN-D4": 9.41, "B2GP-PLYP-D3(BJ)": 9.31, "CCSD(T)": 9.42}, {"member": "e⁻ + AsMe2(NEtMe) → AsMe(NEtMe)⁺ + CH3 + 2 e⁻ (X = Me)", "ωB97M-V": 8.89, "PBE0-D3(BJ)": 8.84, "r²SCAN-D4": 8.64, "B2GP-PLYP-D3(BJ)": 8.71, "CCSD(T)": 8.82}, {"member": "e⁻ + AsCl2(NEtMe) → AsCl(NEtMe)⁺ + Cl + 2 e⁻ (X = Cl)", "ωB97M-V": 10.06, "PBE0-D3(BJ)": 10.05, "r²SCAN-D4": 10.0, "B2GP-PLYP-D3(BJ)": 9.92, "CCSD(T)": 9.96}], "agreement": {"margin": 0.05, "all methods": {"on_each_member's_sign": {"agree": 3, "disagree": 0}, "on_each_pair's_order": {"agree": 3, "disagree": 0}}, "PBE0-D3(BJ) against ωB97M-V": {"on_each_member's_sign": {"agree": 3, "disagree": 0}, "on_each_pair's_order": {"agree": 3, "disagree": 0}, "mean_difference": -0.0433, "mean_absolute_difference_as_percent_of_the_mean_size": 0.5, "mean_absolute_difference_in_changes_between_members_as_percent_of_their_mean_size": 5.1}, "r²SCAN-D4 against ωB97M-V": {"on_each_member's_sign": {"agree": 3, "disagree": 0}, "on_each_pair's_order": {"agree": 3, "disagree": 0}, "mean_difference": -0.127, "mean_absolute_difference_as_percent_of_the_mean_size": 1.3, "mean_absolute_difference_in_changes_between_members_as_percent_of_their_mean_size": 16.2}, "B2GP-PLYP-D3(BJ) against ωB97M-V": {"on_each_member's_sign": {"agree": 3, "disagree": 0}, "on_each_pair's_order": {"agree": 3, "disagree": 0}, "mean_difference": -0.163, "mean_absolute_difference_as_percent_of_the_mean_size": 1.7, "mean_absolute_difference_in_changes_between_members_as_percent_of_their_mean_size": 3.4}, "CCSD(T) against ωB97M-V": {"on_each_member's_sign": {"agree": 3, "disagree": 0}, "on_each_pair's_order": {"agree": 3, "disagree": 0}, "mean_difference": -0.0767, "mean_absolute_difference_as_percent_of_the_mean_size": 0.8, "mean_absolute_difference_in_changes_between_members_as_percent_of_their_mean_size": 3.4}}}, {"quantity": "the threshold at 0 K of dissociative attachment, with the electron on what remains, in eV", "methods_and_checks": ["A threshold is the least energy that an electron has to bring for the parts at rest, with no barrier or resonance calculated, and a negative one means that the step gives out energy. Single points in PySCF, in a triple-zeta basis with diffuse functions (quadruple zeta for CCSD(T)), on ωB97X-D3(BJ) structures, with a shared spin–orbit shift and, unless the value is vertical, zero-point energy. A member may never have been made. Each ion has the lowest form that any start reached. Other isomers weren't searched for, and may lie lower. Thresholds of attachment aren't checked against measurements."], "members": [{"member": "e⁻ + AsH2(NEtMe) → AsH(NEtMe)⁻ + H (X = H)", "ωB97M-V": 1.88, "PBE0-D3(BJ)": 1.85, "r²SCAN-D4": 1.86, "B2GP-PLYP-D3(BJ)": 1.87, "CCSD(T)": 1.85}, {"member": "e⁻ + AsMe2(NEtMe) → AsMe(NEtMe)⁻ + CH3 (X = Me)", "ωB97M-V": 1.91, "PBE0-D3(BJ)": 1.91, "r²SCAN-D4": 1.71, "B2GP-PLYP-D3(BJ)": 1.88, "CCSD(T)": 1.84}, {"member": "e⁻ + AsCl2(NEtMe) → AsCl(NEtMe)⁻ + Cl (X = Cl)", "ωB97M-V": 1.89, "PBE0-D3(BJ)": 2.0, "r²SCAN-D4": 2.01, "B2GP-PLYP-D3(BJ)": 1.92, "CCSD(T)": 1.84}], "agreement": {"margin": 0.05, "all methods": {"on_each_member's_sign": {"agree": 3, "disagree": 0}, "on_each_pair's_order": {"agree": 0, "disagree": 1, "too_close_to_tell": 2}}, "PBE0-D3(BJ) against ωB97M-V": {"on_each_member's_sign": {"agree": 3, "disagree": 0}, "on_each_pair's_order": {"agree": 0, "disagree": 0, "too_close_to_tell": 3}, "mean_difference": 0.0267, "mean_absolute_difference_as_percent_of_the_mean_size": 2.5, "mean_absolute_difference_in_changes_between_members_as_percent_of_their_mean_size": null}, "r²SCAN-D4 against ωB97M-V": {"on_each_member's_sign": {"agree": 3, "disagree": 0}, "on_each_pair's_order": {"agree": 0, "disagree": 0, "too_close_to_tell": 3}, "mean_difference": -0.0333, "mean_absolute_difference_as_percent_of_the_mean_size": 6.0, "mean_absolute_difference_in_changes_between_members_as_percent_of_their_mean_size": null}, "B2GP-PLYP-D3(BJ) against ωB97M-V": {"on_each_member's_sign": {"agree": 3, "disagree": 0}, "on_each_pair's_order": {"agree": 0, "disagree": 0, "too_close_to_tell": 3}, "mean_difference": -0.00333, "mean_absolute_difference_as_percent_of_the_mean_size": 1.2, "mean_absolute_difference_in_changes_between_members_as_percent_of_their_mean_size": null}, "CCSD(T) against ωB97M-V": {"on_each_member's_sign": {"agree": 3, "disagree": 0}, "on_each_pair's_order": {"agree": 0, "disagree": 0, "too_close_to_tell": 3}, "mean_difference": -0.05, "mean_absolute_difference_as_percent_of_the_mean_size": 2.6, "mean_absolute_difference_in_changes_between_members_as_percent_of_their_mean_size": null}}}]}